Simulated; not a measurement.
{"formula": "TaS2", "space_group": "R3m", "property": "shifts of the vibrations at Γ with pressure", "method": {"name": "harmonic modes at Γ, from force constants by displacements in r²SCAN+rVV10, in cells with 2% less and more volume, with the shape and atoms relaxed, in the same magnetic order", "program": "The DFT code, with our own scripts for the modes and their slopes", "known_error": "In our only test on a metal, Sb, the slope was nearly twice the measured one, while in 14 insulators without moments, half of 62 measured slopes, all under 10 cm⁻¹ per GPa, were met within 0.4."}, "notes": ["A Grüneisen parameter is −d ln ν/d ln V, and a slope is that times the frequency over the bulk modulus, both at zero pressure and 0 K.", "In our tests on 20 non-magnetic metals in r²SCAN, 1.5 times the k-points along each axis changed the highest line's Grüneisen parameter by 3% or less in 18, and by 10 and 14% in the other two.", "In our tests, two codes' Grüneisen parameters differed by up to 0.15 for lines above 170 cm⁻¹, and mostly by up to 0.4 for those from 90 to 150, and none under 90 was compared.", "The k-points can move a metal's low modes far: in our tests a denser mesh raised one by half in one metal, and made a large imaginary one real in another.", "The values leave out spin–orbit coupling.", "The remaining notes are on the crystal's structure and ground state.", "The magnetic orders were compared without spin–orbit coupling, which is strong on Ta, and can change which is lowest."], "caution": "Some of these results are doubtful; see the notes after them.", "values": {"highest_mode_slope_cm-1_per_GPa": 5.0, "highest_mode_gruneisen_parameter": 0.47, "least_gruneisen_parameter_of_modes_from_50_cm-1": 0.18, "modes": [{"frequency_cm-1": 229, "symmetry": "E", "allowed_in": "Raman and infrared", "gruneisen_parameter": 0.56, "slope_cm-1_per_GPa": 3.4, "kinetic_energy_and_motion": "S 100%"}, {"frequency_cm-1": 279, "symmetry": "E", "allowed_in": "Raman and infrared", "gruneisen_parameter": 0.36, "slope_cm-1_per_GPa": 2.7, "kinetic_energy_and_motion": "S 74%, Ta 26%"}, {"frequency_cm-1": 359, "symmetry": "A1", "allowed_in": "Raman and infrared", "gruneisen_parameter": 0.18, "slope_cm-1_per_GPa": 1.7, "kinetic_energy_and_motion": "S 74%, Ta 26%; stretches Ta–S"}, {"frequency_cm-1": 401, "symmetry": "A1", "allowed_in": "Raman and infrared", "gruneisen_parameter": 0.47, "slope_cm-1_per_GPa": 5.0, "kinetic_energy_and_motion": "S 100%"}], "bulk_modulus_GPa": 38, "percent_change_of_axes_for_1_percent_of_volume": {"a": 0.11, "c": 0.77}}, "structure": {"cell": {"a": 3.327, "c": 18.452}, "sites": [["Ta", "3a", 0, 0, 0], ["S", "3a", 0, 0, 0.2491], ["S", "3a", 0, 0, 0.4178]], "relaxed_in": "r²SCAN+rVV10", "starting_structure": "a calculated one from the Materials Project"}, "ground_state": {"method": "r²SCAN+rVV10", "program": "dft", "energy_above_hull_meV_per_atom": 0, "magnetic_order": "ferromagnetic", "kind_of_order_is_decided_in_this_method": false}, "notes_on_the_results": {"notes": ["If it's really a metal, free electrons largely hide the infrared lines.", "A separate calculation of its harmonic spectrum, by frozen waves, found no imaginary mode at its own wavevectors.", "The remaining notes are on the crystal's structure and ground state.", "The magnetic order is undecided, since the lowest states are too close to rank with confidence. DFT often gives a metal weak moments that the real one lacks, so this one's may not be real."]}, "run_times": {"this_property": ["r²SCAN+rVV10 relaxation in a fixed cell, 5 runs (3 atoms, 4,000 k-points, spin-polarised): from 15 s (1 step) to 22 s (3 steps) on 16 vCPUs (AMD EPYC), summing to 89 s.", "r²SCAN+rVV10 finite-difference Γ-point phonons with their ground state, 3 runs (3 atoms, 4,000 k-points, spin-polarised): 3.2 to 3.5 min each on 16 vCPUs (AMD EPYC), summing to 10 min.", "Together these used 3.1 vCPU-hours."]}}